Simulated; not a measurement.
{"formula": "Ti3Ru2Rh", "space_group": "P4/mmm", "property": "electric field gradients and quadrupole couplings", "method": {"name": "r²SCAN", "program": "dft", "known_error": "In our tests on 74 crystals, 83 quadrupole couplings of various elements lay typically 10% from the measured ones, and within 25% four times in five, though small ones can be far off."}, "notes": ["The gradients are for atoms at rest. Vzz is the tensor's principal value of largest size. A coupling is the size of eQVzz/h, for the isotope's tabulated quadrupole moment Q (Stone, IAEA, INDC(NDS)-0833, 2021). A site's number counts its element's sites in the structure's order."], "caution": "Some of these results are doubtful; see the notes after them.", "values": {"sites": {"Ti1": {"Vzz_1e21_V_per_m2": -0.25, "asymmetry": 0.0, "Vzz_axis": "along c", "isotope": "49Ti", "quadrupole_coupling_size_MHz": 1.48, "highest_NQR_line_MHz": 0.317}, "Ti2": {"Vzz_1e21_V_per_m2": 0.54, "asymmetry": 0.0, "Vzz_axis": "along c", "isotope": "49Ti", "quadrupole_coupling_size_MHz": 3.22, "highest_NQR_line_MHz": 0.69}, "Ru": {"Vzz_1e21_V_per_m2": 0.22, "asymmetry": 0.0, "isotope": "101Ru", "quadrupole_coupling_size_MHz": 2.41, "highest_NQR_line_MHz": 0.723}, "Rh": {"Vzz_1e21_V_per_m2": -3.46, "asymmetry": 0.0}}}, "structure": {"cell": {"a": 3.082, "c": 9.161}, "sites": [["Ti", "1a", 0, 0, 0], ["Ti", "2g", 0, 0, 0.3304], ["Ru", "2h", 0.5, 0.5, 0.1678], ["Rh", "1d", 0.5, 0.5, 0.5]], "relaxed_in": "r²SCAN", "starting_structure": "a calculated one from the Alexandria database"}, "ground_state": {"method": "r²SCAN", "program": "dft", "energy_above_hull_meV_per_atom": 7, "magnetic_order": "none"}, "notes_on_the_results": {"notes": ["At Ru and Rh, a coarser mesh of k-points may change the gradient by up to a quarter, or by 0.04 × 10²¹ V/m² where it is small."]}, "run_times": {"this_property": ["r²SCAN single point with electric field gradients (6 atoms, 4,332 k-points): 10 s on 16 vCPUs (AMD EPYC).", "r²SCAN single point with electric field gradients (6 atoms, 2,250 k-points): 26 s on 4 vCPUs (AMD EPYC).", "Together these used 4.4 vCPU-minutes."]}}